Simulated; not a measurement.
{"series": "Ni(Cp)* → Ni* + (Cp)* (Cp is cyclopentadienyl, C5H5) on NiSi(111)", "what_changes": "the layer that covers the face", "about": "These values are gathered from the members' own records, and the series may have further members that aren't given here. A pair of members is compared in the methods that have both. The methods disagree on it if two put it in opposite orders, each by more than any stated margin, and it's otherwise too close to tell if one is within that margin. Signs are counted likewise. A percentage is null where the mean size is within the margin. Agreement between methods doesn't show that they're right.", "quantities": [{"quantity": "the top above the reactants, in eV", "methods_and_checks": ["Plane-wave PAW DFT. rev-vdW-DF2 made the structures and vibrations, from starts that learned potentials proposed, and r²SCAN+rVV10, optB88-vdW and RPBE are single points on those structures. optB88-vdW is close kin to rev-vdW-DF2, so their agreement shows little. RPBE has no dispersion, so it binds large fragments too weakly, to the slab and to each other. A star marks what is adsorbed. Energies are electronic, with no zero-point energy unless they say so. PET-MAD ran with D3 dispersion. A covered cell keeps its whole layer, and no barrier to getting through that is counted. Against 15 barriers of small molecules on Ru, Rh, Ir and NiAl, derived from measurements (three are those of functionals that match molecular beams, one of them RPBE), the mean absolute error was 0.41 eV (46% of the mean size) in rev-vdW-DF2, 0.50 (55%) in r²SCAN+rVV10, 0.35 (39%) in optB88-vdW and 0.16 (18%) in RPBE. On average rev-vdW-DF2 put the 7 from the gas 0.56 eV (77%) too low, the 5 splittings on the surface 0.29 eV (31%) too low and the 3 recombinations 0.28 eV (22%) too high. In rev-vdW-DF2, 29 differences between them of over 0.2 eV (0.87 on average) were 58% off, and 86% had the right sign. So rev-vdW-DF2 missed our pass mark (0.2 eV and 25%, with differences under 50% off and 85% right in sign). RPBE met it. Trends between faces are barely tested. No measured case had a halogen, a precursor or a large ligand, or was on Mo or a silicide. That check is of clean faces. Among spectators only two values were checked, water's binding among O on Ru and CO's barrier to burning among O on Rh (with 0.44 of a layer, against the measured 0.5), and the mean absolute error was 0.18 eV (20% of the mean size) in rev-vdW-DF2, 0.33 (37%) in r²SCAN+rVV10, 0.18 (21%) in optB88-vdW and 0.27 (30%) in RPBE. These are too few for a pass."], "members": [{"member": "none", "rev-vdW-DF2": 1.06, "r²SCAN+rVV10": 1.1, "optB88-vdW": 1.04, "RPBE": 1.24}, {"member": "O*, 12 in the cell, or 10.4 a nm²", "note": "Its own record lists doubts. ", "rev-vdW-DF2": 0.22, "r²SCAN+rVV10": 0.56, "optB88-vdW": 0.0, "RPBE": 0.28}], "agreement": {"margin": 0.05, "all methods but RPBE": {"on_each_member's_sign": {"agree": 1, "disagree": 0, "too_close_to_tell": 1}, "on_each_pair's_order": {"agree": 1, "disagree": 0}}, "all methods": {"on_each_member's_sign": {"agree": 1, "disagree": 0, "too_close_to_tell": 1}, "on_each_pair's_order": {"agree": 1, "disagree": 0}}, "r²SCAN+rVV10 against rev-vdW-DF2": {"on_each_member's_sign": {"agree": 2, "disagree": 0}, "on_each_pair's_order": {"agree": 1, "disagree": 0}, "mean_difference": 0.19, "mean_absolute_difference_as_percent_of_the_mean_size": 29.7, "mean_absolute_difference_in_changes_between_members_as_percent_of_their_mean_size": 35.7}, "optB88-vdW against rev-vdW-DF2": {"on_each_member's_sign": {"agree": 1, "disagree": 0, "too_close_to_tell": 1}, "on_each_pair's_order": {"agree": 1, "disagree": 0}, "mean_difference": -0.12, "mean_absolute_difference_as_percent_of_the_mean_size": 18.8, "mean_absolute_difference_in_changes_between_members_as_percent_of_their_mean_size": 23.8}, "RPBE against rev-vdW-DF2": {"on_each_member's_sign": {"agree": 2, "disagree": 0}, "on_each_pair's_order": {"agree": 1, "disagree": 0}, "mean_difference": 0.12, "mean_absolute_difference_as_percent_of_the_mean_size": 18.7, "mean_absolute_difference_in_changes_between_members_as_percent_of_their_mean_size": 14.3}}}]}